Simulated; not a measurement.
{"property": "formation energy and charge levels of a defect in a 2D semiconductor or insulator", "host": "monolayer MoSe₂ (2H)", "formula": "MoSe2", "defect": "Nb on a site of Mo beside N on a site of Se", "symbol": "Nb_Mo–N_Se", "series": ["Atoms on a site of Mo, beside N on a site of Se, in monolayer MoSe₂, with what is put in changing", "Monolayers with Nb on the site of a cation beside N on the site of an anion, with the host changing"], "method": "Plane-wave PAW DFT in our DFT code, on a free-standing monolayer that repeats only in its plane, with no symmetry and no vibrations. r²SCAN+rVV10 made 64 rough relaxations in a cell of 48 sites at one k-point, from different sites, remade bonds, random moves and net spins, and from the lowest neutral shapes among 120 relaxations in a learned potential. The search had no starts from the learned potential PET-MAD. In 3,051 other cases its starts gave a neutral form over 0.1 eV (4% of a typical gap) below the other first starts' in 1.0%, and such a form of another defect in 2.4%. That test covered only neutral states. r²SCAN+rVV10 relaxed the lowest few at each charge in the main cell of 108 sites at Γ, and HSE06, which has no dispersion here, relaxed the lowest few of those, and each charge's shape at the next. r²SCAN+rVV10 also tried HSE06's lowest. rev-vdW-DF2 relaxed only r²SCAN+rVV10's lowest, or failing that HSE06's. Each of these three functionals has its own lattice, which is held. Forces were brought under 0.025 eV/Å. The charges from −2 to +2 were tried. The screened hybrid is a single point on HSE06's structure. It is r²SCAN with a share of exact exchange that follows the sheet's calculated screening, from 6% at short range to 100% at long range. Spin–orbit coupling is only in the values that name it, which are single points with any moment along the normal. Each listed charge's lowest state in the main cell was tested by our DFT code's search for lower electronic states. A charged cell is corrected to a lone defect by our own form of the dielectric-slab correction (after Komsa and others, Phys. Rev. X 4, 031044), with r²SCAN+rVV10's static polarisabilities and the far atoms' potentials.", "lab_check_and_known_error": "This kind missed its lab check for levels, sites and ionisation energies, and passed it for the type of doping. The levels were measured by tunnelling in Mo and W dichalcogenides on substrates, while these sheets are free, and are themselves uncertain by 0.1 to 0.35 eV. With spin–orbit shifts added, HSE06's one-electron levels missed 21 measured depths by 0.30 eV on average (14% of the gap, against a mark of 10%), mostly by being shallower, and ordered 87% of clearly different pairs rightly. Its charge transition levels missed 12 by 0.29 eV (15%), the screened hybrid's by 0.27 (14%), and both ordered only 55% rightly. HSE06 had the measured type of doping in 24 of 26 cases, and the site, shape or spin in 10 of 14, some of them measured on thicker crystals, and two hosts' ionisation energies missed by 3% on average. Before doubtful measurements were set aside those were 25 of 29, 10 of 15 and, for three hosts, 6%. No formation energy was checked against a measurement. In r²SCAN+rVV10, and mostly in Mo and W dichalcogenides, a cell about twice as large moved formation energies and levels by 0.02 eV on average (under 1% of the mean energy or gap), though a shallow carrier's can move by 0.2. In that functional VASP repeated 49 formation energies to 0.02 eV on average (0.7% of their mean size), and 99 levels to under 0.01 eV (0.3% of the gap). In 59 cases from across this kind, a search with three times the starts found an HSE06 state that was over 0.1 eV lower (4% of a typical gap) at 10 of 195 charges, by up to 0.85 eV, though at none in a Mo or W dichalcogenide.", "definitions": "A defect counts as named while its guests stay near their sites and no other atom leaves its own by most of a bond. Other defects of the same atoms, such as swaps, weren't searched in full. Charge transition levels are thermodynamic, between the lowest shapes and spins found at each charge, and include the weakly screened energy of charging a sheet in vacuum. Of the band gaps, only the screened hybrid's and G₀W₀'s have that energy too, so a level just beyond another method's edge (a negative depth) can be inside a free sheet's gap. The screened hybrid's depths can be a few tenths of an eV too large, as its gap is mostly wider than G₀W₀'s and lacks spin–orbit coupling. A substrate or a dielectric would narrow the gap, and make donors and acceptors shallower. A carrier spreads over the cell if its mean weight on the outer half of the atoms is over 60% of that on all. A charge that is only such a carrier isn't counted, and a method that doesn't hold a charge has no value for its levels. A defect that is positive at mid-gap acts as a donor, and one that is negative as an acceptor, while a neutral one may still be a deep trap. There two charges are given where a level lies within 0.1 eV, and a neutral defect's spread carrier counts as given up. The screening length is 2π times the in-plane polarisability. One-electron levels are Kohn–Sham eigenvalues above that method's valence band, aligned by the far atoms with no charge correction. They're among the ten bands on either side of the last filled one, less those that spread over the cell. Without spin or spin–orbit coupling each holds two electrons. HSE06's solid reservoirs have r²SCAN+rVV10's cells, which are scaled to its own minimum unless they hold layers, chains or molecules. In a limit that is rich in one of the host's elements, the monolayer sets the other's, and no further compound is considered. A method in which the monolayer is unstable against its elements has no such limits. Heights count from the bent sheet, and nearest atoms are in Å from the defect's middle, with z along the normal. Moments are Hirshfeld's. A small v is a vacancy.", "notes": ["At the charge +2, r²SCAN+rVV10 didn't hold a further hole at the defect.", "In the screened hybrid the charge +1 is stable over less than 0.15 eV, which is within the method's error."], "host_values": {"lattice_constants_Å": {"HSE06": [3.281], "r²SCAN+rVV10": [3.304], "rev-vdW-DF2": [3.304]}, "bonds_in_HSE06_Å": {"Mo–Se": [2.51]}, "band_gap_eV": {"HSE06": 1.98, "screened hybrid": 2.44, "r²SCAN+rVV10": 1.57, "rev-vdW-DF2": 1.49, "r²SCAN+rVV10 with spin–orbit coupling": 1.46, "G₀W₀ from r²SCAN, on HSE06's structure": 2.18}, "valence_band_from_the_vacuum_eV": {"HSE06": -5.72, "screened hybrid": -5.99, "r²SCAN+rVV10": -5.58, "rev-vdW-DF2": -5.53, "r²SCAN+rVV10 with spin–orbit coupling": -5.48}, "static_screening_length_in_r²SCAN+rVV10_Å": 49.5, "carriers_trapped_by_the_perfect_sheet": {"about": "In the same cells and methods, the sheet with no defect was searched for a pair of holes or of electrons that traps itself, from joined atoms and broken bonds, and in HSE06 for a single carrier, from a few distortions. A positive depth means that they are lower trapped than in the band, and a negative one that the state is metastable. No barrier to trapping was calculated, and none of this was checked against a measurement.", "states": [{"carriers": "an electron", "structure_in_HSE06": "No bond is made or broken. The largest moment is 0.53 μB, on Mo.", "transition": "(0/-1)", "below_the_conduction_band_eV": {"HSE06": -0.29, "screened hybrid": -0.07}}]}, "formation_energy_eV_per_formula_unit": {"HSE06": -2.31, "r²SCAN+rVV10": -2.05, "rev-vdW-DF2": -1.85}}, "formation_energy_when_neutral_eV": {"from bcc Nb, N₂ gas, bcc Mo and solid Se (P3_121)": {"HSE06": 1.03, "r²SCAN+rVV10": 0.57, "rev-vdW-DF2": 0.56}, "on the two limits": "They are lower bounds, since a guest's own compounds with the host's elements may form first, which can raise them by several eV.", "Mo-rich, with Nb from bcc Nb and N from N₂ gas": {"HSE06": -0.12, "r²SCAN+rVV10": -0.45, "rev-vdW-DF2": -0.37}, "Se-rich, with Nb from bcc Nb and N from N₂ gas": {"HSE06": -1.27, "r²SCAN+rVV10": -1.47, "rev-vdW-DF2": -1.29}}, "energy_to_part_it_into_its_two_neutral_defects_eV": {"HSE06": 0.38, "r²SCAN+rVV10": 0.41, "rev-vdW-DF2": 0.4}, "charge_with_the_Fermi_level_at_mid_gap": {"HSE06": "-1", "screened hybrid": "-1", "r²SCAN+rVV10": "0 or -1", "rev-vdW-DF2": "0 or -1"}, "charges_stable_within_the_gap": {"HSE06": [0, -1, -2], "screened hybrid": [1, 0, -1, -2]}, "charge_transition_levels": [{"transition": "(+1/0)", "caution": "Some of these results are doubtful; see the notes after them.", "from_the_vacuum_eV": {"HSE06": -5.89, "screened hybrid": -5.88}, "above_the_valence_band_eV": {"HSE06": -0.17, "screened hybrid": 0.11}, "below_the_conduction_band_eV": {"HSE06": 2.14, "screened hybrid": 2.33}, "notes_on_the_results": {"caution": ["The defect overlaps its images, so this value depends on the cell's size."]}}, {"transition": "(0/-1)", "from_the_vacuum_eV": {"HSE06": -4.89, "screened hybrid": -4.89, "r²SCAN+rVV10": -4.84, "rev-vdW-DF2": -4.81, "r²SCAN+rVV10 with spin–orbit coupling": -4.83}, "above_the_valence_band_eV": {"HSE06": 0.83, "screened hybrid": 1.1, "r²SCAN+rVV10": 0.74, "rev-vdW-DF2": 0.72, "r²SCAN+rVV10 with spin–orbit coupling": 0.65}, "below_the_conduction_band_eV": {"HSE06": 1.15, "screened hybrid": 1.34, "r²SCAN+rVV10": 0.83, "rev-vdW-DF2": 0.77, "r²SCAN+rVV10 with spin–orbit coupling": 0.81}}, {"transition": "(-1/-2)", "from_the_vacuum_eV": {"HSE06": -3.91, "screened hybrid": -3.92, "r²SCAN+rVV10": -3.91, "rev-vdW-DF2": -3.94, "r²SCAN+rVV10 with spin–orbit coupling": -3.91}, "above_the_valence_band_eV": {"HSE06": 1.81, "screened hybrid": 2.06, "r²SCAN+rVV10": 1.67, "rev-vdW-DF2": 1.6, "r²SCAN+rVV10 with spin–orbit coupling": 1.57}, "below_the_conduction_band_eV": {"HSE06": 0.16, "screened hybrid": 0.37, "r²SCAN+rVV10": -0.1, "rev-vdW-DF2": -0.1, "r²SCAN+rVV10 with spin–orbit coupling": -0.11}}], "agreement_of_the_methods": "HSE06, r²SCAN+rVV10 and rev-vdW-DF2 agree on the sign of the formation energy from the elements, and span 0.47 eV, or 46% of the largest. HSE06, screened hybrid, r²SCAN+rVV10 and rev-vdW-DF2 agree on its charge at mid-gap, though a level lies close to there. From the vacuum, the 2 functionals' (+1/0) levels span 0.01 eV, or 1% of HSE06's gap. From the vacuum, the 4 functionals' (0/-1) levels span 0.08 eV, or 4% of HSE06's gap. From the vacuum, the 4 functionals' (-1/-2) levels span 0.03 eV, or 2% of HSE06's gap.", "states": [{"charge": 1, "method": "HSE06", "net_spin_μB": 1, "structure": "One Nb lies 0.14 Å sideways from a site of Mo, with 1 N at 1.99 Å, 5 Se at 2.59 (×4) and 2.64 Å and 6 Mo at 3.09 (×2), 3.32 (×2) and 3.44 (×2) Å. One N lies 0.82 Å inwards and 0.05 Å sideways from a site of Se, with 2 Mo at 1.96 Å and 1 Nb at 1.99 Å. The two sites are 2.51 Å apart. The Nb and the N are 2.00 Å apart.", "largest_moments_μB": ["Mo 0.26", "Mo 0.26", "Nb 0.11"], "Bader_charges_e": ["Nb +1.70", "N -1.22"], "one_electron_levels_in_the_gap_eV": {"HSE06": ["0.62: up, empty, 43% on Mo, 36% on Se, 15% on N, 6% on Nb", "0.28: down, empty, 64% on Mo, 27% on Se, 7% on Nb", "0.74: down, empty, 47% on Mo, 34% on Se, 11% on N, 8% on Nb"]}, "charge_correction_eV": 0.68, "nearest_atoms": ["Nb 0.00 -0.91 -0.08", "N 0.00 0.91 0.75", "Mo 1.52 1.78 -0.13", "Mo -1.52 1.78 -0.13", "Se 1.65 -1.96 1.60", "Se -1.66 -1.96 1.60", "Se 1.69 -2.02 -1.69", "Se -1.69 -2.02 -1.69", "Se 0.00 0.91 -2.00", "Se -3.20 0.85 1.57", "Se 3.20 0.85 1.57", "Se -1.60 3.66 1.57", "Se 1.60 3.66 1.57", "Mo 3.32 -1.05 -0.03", "Mo -3.32 -1.05 -0.04", "Mo 1.69 -3.91 -0.02", "Mo -1.69 -3.91 -0.02", "Mo 0.00 4.67 -0.06"]}, {"charge": 0, "method": "HSE06", "net_spin_μB": 0, "structure": "One Nb lies 0.12 Å sideways from a site of Mo, with 1 N at 1.99 Å, 5 Se at 2.58 (×4) and 2.65 Å and 6 Mo at 3.11 (×2), 3.32 (×2) and 3.40 (×2) Å. One N lies 0.84 Å inwards from a site of Se, with 2 Mo at 1.97 Å and 1 Nb at 1.99 Å. The two sites are 2.51 Å apart. The Nb and the N are 1.98 Å apart.", "Bader_charges_e": ["Nb +1.68", "N -1.22"], "one_electron_levels_in_the_gap_eV": {"HSE06": ["0.71: empty, 43% on Mo, 36% on Se, 14% on N, 7% on Nb"], "r²SCAN+rVV10 with spin–orbit coupling": ["0.36 (×2): empty"]}, "nearest_atoms": ["Nb 0.00 -0.90 -0.09", "N 0.00 0.90 0.73", "Mo 1.52 1.80 -0.13", "Mo -1.53 1.80 -0.13", "Se 1.66 -1.94 1.60", "Se -1.66 -1.94 1.60", "Se 1.69 -2.00 -1.70", "Se -1.70 -2.00 -1.70", "Se 0.00 0.93 -1.99", "Se 3.19 0.87 1.57", "Se -3.19 0.87 1.57", "Se -1.60 3.67 1.57", "Se 1.60 3.68 1.57", "Mo 1.66 -3.87 -0.02", "Mo -1.66 -3.87 -0.02", "Mo 3.32 -1.03 -0.04", "Mo -3.32 -1.03 -0.04", "Mo 0.00 4.68 -0.06"], "next_states_found": [{"higher_by_eV": {"HSE06": 0.24}, "net_spin_μB": 2, "structure": "One Nb lies 0.17 Å sideways from a site of Mo, with 1 N at 2.00 Å, 5 Se at 2.59 (×4) and 2.61 Å and 6 Mo at 3.05 (×2), 3.30 (×2) and 3.48 (×2) Å. One N lies 0.76 Å inwards and 0.07 Å sideways from a site of Se, with 2 Mo at 1.98 Å and 1 Nb at 2.00 Å. The two sites are 2.51 Å apart. The Nb and the N are 2.01 Å apart."}]}, {"charge": -1, "method": "HSE06", "net_spin_μB": 1, "structure": "One Nb lies 0.12 Å sideways from a site of Mo, with 1 N at 2.01 Å, 5 Se at 2.58 (×4) and 2.62 Å and 6 Mo at 3.09 (×2), 3.30 (×2) and 3.40 (×2) Å. One N lies 0.79 Å inwards from a site of Se, with 2 Mo at 1.98 Å and 1 Nb at 2.01 Å. The two sites are 2.52 Å apart. The Nb and the N are 2.01 Å apart.", "largest_moments_μB": ["N 0.28", "Mo 0.09", "Mo 0.09", "Mo 0.08", "Mo 0.08", "Mo 0.06", "Mo 0.06"], "Bader_charges_e": ["Nb +1.67", "N -1.22"], "one_electron_levels_in_the_gap_eV": {"HSE06": ["0.32: up, filled, 46% on Mo, 34% on Se, 12% on N, 9% on Nb", "1.05: down, empty, 41% on Mo, 36% on Se, 18% on N, 6% on Nb"], "r²SCAN+rVV10 with spin–orbit coupling": ["0.31: filled", "0.63: empty"]}, "charge_correction_eV": 0.73, "nearest_atoms": ["Nb 0.00 -0.90 -0.11", "N 0.00 0.90 0.78", "Mo 1.52 1.79 -0.13", "Mo -1.53 1.79 -0.13", "Se 1.64 -1.94 1.61", "Se -1.64 -1.94 1.61", "Se 1.68 -2.00 -1.72", "Se -1.68 -2.00 -1.72", "Se 0.00 0.92 -1.99", "Se 3.18 0.87 1.57", "Se -3.18 0.87 1.57", "Se -1.60 3.65 1.57", "Se 1.60 3.65 1.57", "Mo 1.65 -3.88 -0.02", "Mo -1.65 -3.88 -0.02", "Mo 3.30 -1.03 -0.05", "Mo -3.30 -1.03 -0.05", "Mo 0.00 4.67 -0.06"]}, {"charge": -2, "method": "HSE06", "net_spin_μB": 0, "structure": "One Nb lies 0.15 Å sideways from a site of Mo, with 1 N at 2.02 Å, 5 Se at 2.57 (×2) and 2.59 (×3) Å and 6 Mo at 3.04 (×2), 3.28 (×2) and 3.42 (×2) Å. One N lies 0.74 Å inwards and 0.05 Å sideways from a site of Se, with 2 Mo at 1.98 Å and 1 Nb at 2.02 Å. The two sites are 2.52 Å apart. The Nb and the N are 2.01 Å apart.", "Bader_charges_e": ["Nb +1.67", "N -1.27"], "one_electron_levels_in_the_gap_eV": {"HSE06": ["0.15: filled, 70% on Mo, 25% on Se", "0.19: filled, 67% on Mo, 27% on Se, 5% on Nb", "0.64: filled, 43% on Mo, 35% on Se, 15% on N, 7% on Nb"], "r²SCAN+rVV10 with spin–orbit coupling": ["0.02 (×2): filled", "0.17 (×2): filled", "0.58 (×2): filled"]}, "charge_correction_eV": 2.94, "nearest_atoms": ["Nb 0.00 -0.89 -0.11", "N 0.00 0.89 0.83", "Mo 1.51 1.75 -0.13", "Mo -1.51 1.75 -0.13", "Se 1.62 -1.95 1.61", "Se -1.62 -1.95 1.61", "Se 1.66 -2.02 -1.72", "Se -1.66 -2.02 -1.72", "Se 0.00 0.89 -2.00", "Se 3.17 0.86 1.57", "Se -3.17 0.86 1.57", "Se -1.60 3.62 1.58", "Se 1.60 3.62 1.58", "Mo 3.28 -1.04 -0.05", "Mo -3.28 -1.04 -0.05", "Mo 1.64 -3.90 -0.03", "Mo -1.64 -3.90 -0.03", "Mo 0.00 4.64 -0.06"]}], "run_times": ["r²SCAN+rVV10 single point in our DFT code (48 atoms): 16 s on 4 vCPUs (AMD EPYC).", "r²SCAN+rVV10 rough relaxations of the search, up to eight in turn, in our DFT code, 15 runs (48 atoms): 68 to 2,365 s each on 4 vCPUs (AMD EPYC 9755).", "relaxations with a learned potential, and not DFT (48 atoms): 8 s on one shared H100.", "r²SCAN+rVV10 single point in our DFT code, 5 runs (108 atoms): 47 to 185 s each on 16 vCPUs (AMD EPYC, AMD EPYC 9755).", "r²SCAN+rVV10 relaxation in our DFT code, 8 runs (108 atoms): 132 to 349 s each on 16 vCPUs (AMD EPYC 9755).", "HSE06 single point in our DFT code (108 atoms): 20 s on one H200.", "HSE06 relaxation in our DFT code, 6 runs (108 atoms): 15 to 30 s each on one H100.", "HSE06 search for a lower electronic state in our DFT code, 4 runs (108 atoms): 57 to 89 s each on one H100.", "screened hybrid single point in our DFT code (108 atoms): 43 s on one H200.", "screened hybrid single point with a search for a lower electronic state in our DFT code, 4 runs (108 atoms): 57 to 182 s each on one H100.", "rev-vdW-DF2 single point in our DFT code (108 atoms): 37 s on 16 vCPUs (AMD EPYC).", "rev-vdW-DF2 relaxation with a search for a lower electronic state in our DFT code, 4 runs (108 atoms): 159 to 539 s each on 16 vCPUs (AMD EPYC 9755, Intel Xeon 6975P-C).", "r²SCAN+rVV10 search for a lower electronic state in our DFT code, 3 runs (108 atoms): 478 to 1,006 s each on 16 vCPUs (AMD EPYC 9755, Intel Xeon 6975P-C).", "r²SCAN+rVV10 spin–orbit single point in our DFT code (108 atoms): 20 s on one H200.", "r²SCAN+rVV10 spin–orbit single point with a search for a lower electronic state in our DFT code, 3 runs (108 atoms): 25 to 47 s each on one H100."]}